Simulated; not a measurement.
{"formula": "SrPtH3", "space_group": "C2/c", "property": "electric field gradients and quadrupole couplings", "method": {"name": "r²SCAN", "program": "dft", "known_error": "In our tests on 74 crystals, 83 quadrupole couplings of various elements lay typically 10% from the measured ones, and within 25% four times in five, though small ones can be far off."}, "notes": ["The gradients are for atoms at rest. Vzz is the tensor's principal value of largest size. A coupling is the size of eQVzz/h, for the isotope's tabulated quadrupole moment Q (Stone, IAEA, INDC(NDS)-0833, 2021). A site's number counts its element's sites in the structure's order.", "Spin–orbit coupling is left out, which can move the gradients at and beside Pt. In our tests it moved some heavy elements' by next to nothing, and Bi's in Bi₂Se₃ by over half.", "Our tests had no ²H.", "The remaining notes are on the crystal's structure and ground state.", "The gap in r²SCAN is typically 20 to 30% too narrow, by our tests."], "values": {"sites": {"Sr1": {"Vzz_1e21_V_per_m2": 6.87, "asymmetry": 0.02, "isotope": "87Sr", "quadrupole_coupling_size_MHz": 50.6, "highest_NQR_line_MHz": 8.44}, "Sr2": {"Vzz_1e21_V_per_m2": -4.52, "asymmetry": 0.55, "isotope": "87Sr", "quadrupole_coupling_size_MHz": 33.3, "highest_NQR_line_MHz": 5.42}, "Pt": {"Vzz_1e21_V_per_m2": null}, "H1": {"Vzz_1e21_V_per_m2": 0.99, "asymmetry": 0.05, "Vzz_axis": "towards a neighbouring Pt", "isotope": "2H", "quadrupole_coupling_size_MHz": 0.068, "highest_NQR_line_MHz": 0.052}, "H2": {"Vzz_1e21_V_per_m2": 1.1, "asymmetry": 0.12, "Vzz_axis": "towards a neighbouring Pt", "isotope": "2H", "quadrupole_coupling_size_MHz": 0.076, "highest_NQR_line_MHz": 0.06}, "H3": {"Vzz_1e21_V_per_m2": 1.12, "asymmetry": 0.24, "Vzz_axis": "towards a neighbouring Pt", "isotope": "2H", "quadrupole_coupling_size_MHz": 0.077, "highest_NQR_line_MHz": 0.063}}}, "structure": {"cell": {"a": 7.914, "b": 10.247, "c": 6.866, "beta": 110.41}, "sites": [["Sr", "4e", 0, 0.0889, 0.25], ["Sr", "4e", 0, 0.6578, 0.25], ["Pt", "8f", 0.1814, 0.3692, 0.3035], ["H", "8f", 0.0948, 0.1217, 0.634], ["H", "8f", 0.1718, 0.2584, 0.123], ["H", "8f", 0.1802, 0.4734, 0.4841]], "relaxed_in": "r²SCAN", "starting_structure": "a calculated one from the Open Quantum Materials Database"}, "ground_state": {"method": "r²SCAN", "program": "dft", "energy_above_hull_meV_per_atom": 12, "magnetic_order": "none"}, "notes_on_the_results": {"notes": ["In 10²¹ V/m², Vzz comes out as +55.9 (asymmetry 0.16) at Pt. That isn't given as a value, since it's what is left of large parts that cancel, on which our codes have disagreed."]}, "run_times": {"this_property": ["r²SCAN single point with electric field gradients (20 atoms, 144 k-points): 8 s on 16 vCPUs (Intel Xeon)."]}}